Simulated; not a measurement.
{"formula": "ZnInGaO4", "crystal": "ordered InGaZnO4", "space_group": "R3m", "property": "how much a point defect lowers the lattice thermal conductivity", "of": {"defect": "Mn on Zn's site", "site": "3a (0, 0, -0.0004)", "charge": 3, "unpaired_electrons": 2, "guest's_distance_from_that_site_in_r²SCAN_Å": 0.03, "masses_amu": {"Mn": 54.9, "Zn": 65.4}, "1e20_per_cm3_as_percent_of_the_atoms": 0.12}, "series": ["Defects on Zn's site in ordered InGaZnO4, at a charge of +3, as scatterers of heat", "Mn on Zn's site in ordered InGaZnO4, at each charge, as a scatterer of heat", "Mn on Zn's site in different crystals, at a charge of +3, as a scatterer of heat"], "method": {"programs": "VASP 6.6.1 for the forces, phono3py 4.13 for three-phonon scattering and the Boltzmann equation, FourPhonon 1.3 for four-phonon scattering, and our own scripts for the sum over the three lowest branches, isotope scattering (by Tamura's formula), relaxations, force constants and T-matrix", "steps": ["The defect's spin and starting structure were taken from a separate search of ours in VASP, among several structures. By that search's energies in r²SCAN, set against HSE06's band edges, this is its stable charge for Fermi levels from 0 to 0.86 eV above the valence-band top, in a gap of 3.03 eV.", "It was relaxed in r²SCAN in supercells of 63 and 175 sites, and from r²SCAN's structure in HSE06 and in PBEsol in 63, each at that method's own lattice constants, in a uniform background charge, with its spin held. Its distances and stretching constants are given for the large supercell in r²SCAN, and for the small one in the other two. ", "In each of those, force constants were calculated for the guest and its first neighbours, and for any far-moved or spin-bearing atoms and their neighbours, by moves of ±0.02 Å, with symmetry used for equivalent atoms. In r²SCAN's small supercell that was done for the nearest 15 atoms, out to about the second neighbours, and every method takes the outer ones' part from there. HSE06 and PBEsol take the change from the small supercell to the large one from r²SCAN. Further out, to about 9 Å, the change in the force constants comes from the defect's strain and the pure crystal's third-order constants.", "Each phonon's rate of scattering is the T-matrix's, which holds to all orders for one defect in an endless crystal (after Mingo and others, 2010). It's averaged over the defect's orientations, multiplied by the concentration, and added to the phonon's other rates. A rate that is given for a frequency is a weighted mean over the phonons within about 12% of it, each scaled to it as the fourth power (or within about 20% and as the square, for the pure crystal's). So near a sharp resonance it can be far from the rate at that very frequency. Mass and bonds interfere, so their separate parts don't add up to the whole. A resonance here is a frequency at which one scattering channel's phase shift rises through an odd multiple of π/2, where that channel scatters as strongly as it can. It may be sharp or very broad, and is counted only if the shift goes on by at least 0.1π before it falls back. The shifts are found with the crystal's spectrum smoothed over about 0.2% of its highest frequency, so a resonance that needs a sharper feature of that spectrum, such as a flat band's edge, isn't counted. In 200 tests on coarser grids of frequencies and wavevectors, 96% gave the same result within 3%. In the others the lowest resonance moved by up to 60%, or was found on only one grid.", "The pure crystal was relaxed in each method, at 0 K and with no thermal expansion. HSE06's was relaxed in r²SCAN with the hybrid's change in the forces and stress added, as found in a supercell of 63 atoms.", "Its harmonic force constants come from moving each atom by ±0.02 Å, in r²SCAN in a supercell of 224 atoms. HSE06's and PBEsol's are those, plus the method's own difference from r²SCAN in 63 atoms. Each supercell has one k-point, away from Γ, and a cutoff of 420 eV. The dipoles' long-range part has VASP's Born charges in PBEsol, and the electronic permittivity in r²SCAN from our DFT code. It's multiplied by 1.07 in HSE06 and 0.89 in PBEsol, as fitted to their distant force constants.", "Its third- and fourth-order constants were fitted to the forces in small, randomly shaken supercells, in r²SCAN and in PBEsol. HSE06 has no fit of its own. It takes r²SCAN's, with the third order multiplied by 0.97, the ratio of the two methods' cubic forces in one shaken supercell.", "The conductivity is the lattice's alone, with three-phonon, four-phonon and natural isotope scattering, and is a mean over directions unless one is named. Relaxation times were summed over a mesh of 4,761 wavevectors, except in the three lowest branches, which our own script summed over 6,000 distinct ones that crowd towards Γ. There the three- and four-phonon rates are interpolated, with the three-phonon ones near Γ calculated on meshes two and four times as fine. For longer waves than were calculated, both are taken to fall as the square of the frequency. What the full solution of the Boltzmann equation adds to the relaxation times' result was taken from a mesh of 729 wavevectors, and the tunnelling between branches was added."], "known_error": "This method missed our pass mark against measurements at 300 K. For 11 impurities that give few free carriers, r²SCAN's added thermal resistivity is typically off by a factor of 1.6, either way, where the mark was 1.5. The worst three are off by 2.5 to 3, and the conductivity itself typically by 22%. Of 21 pairs of their samples that differ clearly, 15 are in the right order. A twelfth impurity gave no result. No oxide is in that check. It's much worse for dopants that give free carriers. For five in Si, 3C-SiC and GaN, the measured added resistivity is typically four times r²SCAN's, and can be far more, probably because the carriers' own scattering is left out. So these values aren't those of a crystal with that many free carriers. The change in the force constants is cut off beyond the nearest atoms, in every method alike. Against r²SCAN's own forces for a frozen sound wave, on ten dopants, that put the bonds' part of the scattering off by about 10% in the middle of the acoustic band, and by a typical factor of 1.5 (2.7 at worst) at the lowest frequencies tested, either way. Against published calculations of 12 defects, r²SCAN's added resistivity is within 40% for nine. For three shallow dopants it's about two to four times smaller than theirs, which we haven't explained."}, "results": {"r²SCAN": {"mean_conductivity_at_300_K_without_free_carriers_W_per_m_K": {"pure": 24.6, "1e17 per cm³": 24.6, "1e18 per cm³": 24.4, "1e19 per cm³": 22.7, "1e20 per cm³": 16.5, "1e21 per cm³": 8.69}, "defects_per_cm3_that_lower_it_by": {"a tenth": 1.4e+19, "half": 3.1e+20}, "with_1e20_defects_per_cm3": {"fall_at_300_K_percent": 33, "added_thermal_resistivity_at_300_K_m_K_per_kW": 20, "conductivity_at_300_K_with_part_of_the_scattering_W_per_m_K": {"the change of mass alone": 24.5, "the change of the bonds alone": 16.5}, "other_conductivities_W_per_m_K": {"across c, at 300 K": {"pure": 27.8, "with_defects": 18.4}, "along c, at 300 K": {"pure": 18.2, "with_defects": 12.5}, "at 200 K": {"pure": 43.5, "with_defects": 25.0}, "at 400 K": {"pure": 17.2, "with_defects": 12.5}, "at 600 K": {"pure": 10.6, "with_defects": 8.46}, "with boundaries that limit free paths to 20 nm, at 300 K": {"pure": 5.76, "with_defects": 4.3}, "with boundaries that limit free paths to 100 nm, at 300 K": {"pure": 10.4, "with_defects": 6.6}, "with boundaries that limit free paths to 1000 nm, at 300 K": {"pure": 17.0, "with_defects": 10.2}}, "below_which_half_of_the_heat_is_carried_by_relaxation_times_at_300_K": {"frequency_THz": {"pure": 1.7}, "free_path_nm": {"pure": 180}}, "mean_scattering_rates_of_phonons_at_300_K_per_ns": {"0.5 THz": {"by_the_defects": 0.12, "by_their_mass_alone": 0.00014, "by_their_bonds_alone": 0.12}, "1 THz": {"by_the_defects": 3.3, "by_their_mass_alone": 0.0024, "by_their_bonds_alone": 3.3, "in_the_pure_crystal": 8.0}, "1.5 THz": {"by_the_defects": 36, "by_their_mass_alone": 0.014, "by_their_bonds_alone": 36, "in_the_pure_crystal": 21}, "2 THz": {"by_the_defects": 190, "by_their_mass_alone": 0.056, "by_their_bonds_alone": 190, "in_the_pure_crystal": 37}, "3 THz": {"by_the_defects": 99, "by_their_mass_alone": 0.71, "by_their_bonds_alone": 99, "in_the_pure_crystal": 130}, "4 THz": {"by_the_defects": 130, "by_their_mass_alone": 2.7, "by_their_bonds_alone": 130, "in_the_pure_crystal": 170}}}, "lowest_resonance": {"frequency_THz": 2.1}, "the_guest's_neighbours": [{"to": "3 O", "distance_Å": 1.73, "stretching_constant_eV_per_Å2": 20.2}, {"to": "1 O", "stretching_constant_eV_per_Å2": 12.4}, {"to": "1 O", "distance_Å": 2.27, "stretching_constant_eV_per_Å2": -2.4}], "Zn's_neighbours_in_the_pure_crystal": [{"to": "1 O", "distance_Å": 1.97, "stretching_constant_eV_per_Å2": 5.5}, {"to": "3 O", "distance_Å": 2.0, "stretching_constant_eV_per_Å2": 4.9}, {"to": "1 O", "distance_Å": 2.52, "stretching_constant_eV_per_Å2": -0.7}], "principal_stiffnesses_against_moving_that_atom_alone_eV_per_Å2": {"Mn": [24.2, 43.8, 43.8], "Zn in the pure crystal": [10.4, 10.4, 11.0]}}, "HSE06": {"mean_conductivity_at_300_K_without_free_carriers_W_per_m_K": {"pure": 25.5, "1e17 per cm³": 25.5, "1e18 per cm³": 25.2, "1e19 per cm³": 23.2, "1e20 per cm³": 16.6, "1e21 per cm³": 8.6}, "defects_per_cm3_that_lower_it_by": {"a tenth": 1.2e+19, "half": 2.8e+20}, "with_1e20_defects_per_cm3": {"fall_at_300_K_percent": 35, "added_thermal_resistivity_at_300_K_m_K_per_kW": 21, "conductivity_at_300_K_with_part_of_the_scattering_W_per_m_K": {"the change of mass alone": 25.4, "the change of the bonds alone": 16.6}, "other_conductivities_W_per_m_K": {"across c, at 300 K": {"pure": 28.7, "with_defects": 18.7}, "along c, at 300 K": {"pure": 19.1, "with_defects": 12.3}, "at 200 K": {"pure": 44.8, "with_defects": 24.8}, "at 400 K": {"pure": 17.8, "with_defects": 12.6}, "at 600 K": {"pure": 11.0, "with_defects": 8.59}, "with boundaries that limit free paths to 20 nm, at 300 K": {"pure": 5.88, "with_defects": 4.39}, "with boundaries that limit free paths to 100 nm, at 300 K": {"pure": 10.7, "with_defects": 6.71}, "with boundaries that limit free paths to 1000 nm, at 300 K": {"pure": 17.4, "with_defects": 10.1}}, "below_which_half_of_the_heat_is_carried_by_relaxation_times_at_300_K": {"frequency_THz": {"pure": 1.7}, "free_path_nm": {"pure": 180}}, "mean_scattering_rates_of_phonons_at_300_K_per_ns": {"0.5 THz": {"by_the_defects": 0.17, "by_their_mass_alone": 0.00013, "by_their_bonds_alone": 0.17, "in_the_pure_crystal": 1.7}, "1 THz": {"by_the_defects": 4.5, "by_their_mass_alone": 0.0022, "by_their_bonds_alone": 4.6, "in_the_pure_crystal": 8.2}, "1.5 THz": {"by_the_defects": 53, "by_their_mass_alone": 0.013, "by_their_bonds_alone": 55, "in_the_pure_crystal": 20}, "2 THz": {"by_the_defects": 170, "by_their_mass_alone": 0.047, "by_their_bonds_alone": 170, "in_the_pure_crystal": 35}, "3 THz": {"by_the_defects": 89, "by_their_mass_alone": 0.55, "by_their_bonds_alone": 89, "in_the_pure_crystal": 120}, "4 THz": {"by_the_defects": 130, "by_their_mass_alone": 2.6, "by_their_bonds_alone": 130, "in_the_pure_crystal": 170}}}, "lowest_resonance": {"frequency_THz": 2.0}, "the_guest's_neighbours": [{"to": "3 O", "distance_Å": 1.7, "stretching_constant_eV_per_Å2": 21.2}, {"to": "1 O"}, {"to": "1 O", "distance_Å": 2.31, "stretching_constant_eV_per_Å2": -3.5}], "Zn's_neighbours_in_the_pure_crystal": [{"to": "1 O", "distance_Å": 1.98, "stretching_constant_eV_per_Å2": 5.2}, {"to": "3 O", "distance_Å": 2.0, "stretching_constant_eV_per_Å2": 4.9}, {"to": "1 O", "distance_Å": 2.54, "stretching_constant_eV_per_Å2": -0.8}], "principal_stiffnesses_against_moving_that_atom_alone_eV_per_Å2": {"Mn": [24.3, 46.5, 46.6], "Zn in the pure crystal": [10.7, 10.7, 10.9]}}, "PBEsol": {"mean_conductivity_at_300_K_without_free_carriers_W_per_m_K": {"pure": 23.3, "1e17 per cm³": 23.3, "1e18 per cm³": 23.1, "1e19 per cm³": 21.9, "1e20 per cm³": 16.4, "1e21 per cm³": 8.96}, "defects_per_cm3_that_lower_it_by": {"a tenth": 1.8e+19, "half": 4e+20}, "with_1e20_defects_per_cm3": {"fall_at_300_K_percent": 30, "added_thermal_resistivity_at_300_K_m_K_per_kW": 18, "conductivity_at_300_K_with_part_of_the_scattering_W_per_m_K": {"the change of mass alone": 23.2, "the change of the bonds alone": 16.4}, "other_conductivities_W_per_m_K": {"across c, at 300 K": {"pure": 26.2, "with_defects": 18.1}, "along c, at 300 K": {"pure": 17.5, "with_defects": 12.9}, "at 200 K": {"pure": 41.0, "with_defects": 25.2}, "at 400 K": {"pure": 16.3, "with_defects": 12.4}, "at 600 K": {"pure": 10.2, "with_defects": 8.4}, "with boundaries that limit free paths to 20 nm, at 300 K": {"pure": 5.48, "with_defects": 4.14}, "with boundaries that limit free paths to 100 nm, at 300 K": {"pure": 9.81, "with_defects": 6.46}, "with boundaries that limit free paths to 1000 nm, at 300 K": {"pure": 16.0, "with_defects": 10.2}}, "below_which_half_of_the_heat_is_carried_by_relaxation_times_at_300_K": {"frequency_THz": {"pure": 1.6}, "free_path_nm": {"pure": 190}}, "mean_scattering_rates_of_phonons_at_300_K_per_ns": {"0.5 THz": {"by_the_defects": 0.085, "by_their_mass_alone": 0.00015, "by_their_bonds_alone": 0.085, "in_the_pure_crystal": 1.9}, "1 THz": {"by_the_defects": 2.1, "by_their_mass_alone": 0.0026, "by_their_bonds_alone": 2.1, "in_the_pure_crystal": 8.4}, "1.5 THz": {"by_the_defects": 20, "by_their_mass_alone": 0.016, "by_their_bonds_alone": 20, "in_the_pure_crystal": 22}, "2 THz": {"by_the_defects": 140, "by_their_mass_alone": 0.066, "by_their_bonds_alone": 140, "in_the_pure_crystal": 40}, "3 THz": {"by_the_defects": 99, "by_their_mass_alone": 0.96, "by_their_bonds_alone": 99, "in_the_pure_crystal": 120}, "4 THz": {"by_the_defects": 110, "by_their_mass_alone": 3.4, "by_their_bonds_alone": 110, "in_the_pure_crystal": 190}}}, "lowest_resonance": {"frequency_THz": 2.1}, "the_guest's_neighbours": [{"to": "2 O", "distance_Å": 1.72, "stretching_constant_eV_per_Å2": 19.2}, {"to": "1 O", "distance_Å": 1.74, "stretching_constant_eV_per_Å2": 17.8}, {"to": "1 O"}, {"to": "1 O", "distance_Å": 2.21}], "Zn's_neighbours_in_the_pure_crystal": [{"to": "1 O", "distance_Å": 1.97, "stretching_constant_eV_per_Å2": 5.4}, {"to": "3 O", "distance_Å": 2.0, "stretching_constant_eV_per_Å2": 4.7}, {"to": "1 O", "distance_Å": 2.52, "stretching_constant_eV_per_Å2": -0.7}], "principal_stiffnesses_against_moving_that_atom_alone_eV_per_Å2": {"Mn": [23.5, 41.5, 41.8], "Zn in the pure crystal": [10.0, 10.0, 10.5]}}}, "structure": {"host": {"cell_in_Å": {"r²SCAN": {"a": 3.317, "c": 25.809}, "HSE06": {"a": 3.313, "c": 25.837}, "PBEsol": {"a": 3.317, "c": 25.791}}, "sites_in_r²SCAN": [["Zn", "3a", 0.0, 0.0, -0.0004], ["In", "3a", 0.0, 0.0, 0.2153], ["Ga", "3a", 0.0, 0.0, 0.4313], ["O", "3a", 0.0, 0.0, 0.0973], ["O", "3a", 0.0, 0.0, 0.3548], ["O", "3a", 0.0, 0.0, 0.507], ["O", "3a", 0.0, 0.0, 0.9232]], "starting_structure": "a calculated one from the Materials Project"}, "the_guest's_place_in_r²SCAN_as_fractions_of_the_cell": [0.0, 0.0, 0.001], "nearby_atoms_in_r²SCAN_in_Å_from_the_guest_with_x_along_a_and_y_in_the_plane_of_a_and_b": [["Mn", 0.0, 0.0, 0.0], ["O", -1.48, -0.85, 0.3], ["O", 0.0, 1.7, 0.3], ["O", 1.48, -0.85, 0.3], ["O", 0.0, 0.0, -1.78], ["O", 0.0, 0.0, 2.27], ["Ga", -1.65, -0.95, 2.67], ["Ga", 0.0, 1.9, 2.67], ["Ga", 1.65, -0.95, 2.67], ["Zn", 1.66, -2.97, -0.08], ["Zn", 1.74, 2.93, -0.08], ["Zn", -1.74, 2.93, -0.08], ["Zn", 3.41, 0.05, -0.08], ["Zn", -3.41, 0.05, -0.08], ["Zn", -1.66, -2.97, -0.08]]}, "notes": {"on all the methods": ["These values are for this defect alone, spread at random, with no clusters or precipitates. The higher concentrations may be far more than the crystal can dissolve.", "A charged defect comes with free carriers or with other defects that balance its charge, and their own scattering is left out, as is any heat that carriers conduct. For a shallow dopant, the free carriers can scatter more than the dopant does.", "The charge's pull on the ions is included only within the supercell. In 16 tests in r²SCAN, carrying it on to 11 Å by Coulomb's law typically raised the added resistivity by about 10% (from −4 to +21%), so it's probably a little low here, unless other charges screen that pull. The rates at the lowest frequencies typically rose by half, and at most nearly threefold, while some others fell. In 56 more tests it moved the lowest resonance by over 10% in about a tenth, and at most by a factor of two.", "Scattering by the defect's spin, or by its hopping between equivalent distortions, is left out.", "In r²SCAN the defect has less symmetry in the small supercell than in the large one. So where HSE06 and PBEsol split neighbours or stiffnesses that are alike in r²SCAN, that's probably their small supercell's doing.", "Spin–orbit coupling is left out.", "In r²SCAN, the added resistivity at 1e20 per cm³ changes by 0.22% without the finest mesh of wavevectors, by relaxation times, and by 9.4% if the second neighbours' own force constants come from the strain alone.", "The real material's atoms are disordered, which scatters phonons strongly. This ordered model conducts much better, so a defect lowers its conductivity by a larger share.", "The pure crystal's own force constants and scattering rates were calculated once beforehand, in 1,491 core-hours, which the runs below leave out.", "VASP prints its BRMIX warning once in a charged cell's first, rough run, since that starts from neutral atoms' density. That one is harmless."]}, "run_times": ["r²SCAN relaxation in VASP, 3 runs (63 atoms): 1,173 to 3,101 s each on 16 vCPUs (AMD EPYC).", "r²SCAN force constants in VASP, 5 runs (63 atoms): 2,410 to 3,140 s each on 16 vCPUs (AMD EPYC).", "the change in the force constants, and the supercell's stability, 4 runs: 2 s each on 4 vCPUs (AMD EPYC, Intel Xeon).", "r²SCAN relaxation in VASP, 2 runs (175 atoms): 3,106 to 14,292 s each on 32 vCPUs (Intel Xeon).", "r²SCAN force constants in VASP, 4 runs (175 atoms): 4,814 to 10,754 s each on 32 vCPUs (AMD EPYC, Intel Xeon).", "the T-matrix, and the Boltzmann equation in phono3py, 3 runs: 189 to 211 s each on 16 vCPUs (Intel Xeon).", "the scattering's phase shifts, for any resonances, 3 runs: 68 to 82 s each on 16 vCPUs (AMD EPYC).", "HSE06 relaxation in VASP, 2 runs (63 atoms): 937 to 2,671 s each on 32 vCPUs (AMD EPYC).", "HSE06 single point, with the orbitals' phases, in VASP (63 atoms): 787 s on 32 vCPUs (AMD EPYC).", "HSE06 force constants in VASP, 5 runs (63 atoms): 2,480 to 5,023 s each on 32 vCPUs (AMD EPYC, Intel Xeon).", "PBEsol relaxation in VASP (63 atoms): 662 s on 16 vCPUs (AMD EPYC).", "PBEsol force constants in VASP (63 atoms): 3,472 s on 16 vCPUs (AMD EPYC)."]}